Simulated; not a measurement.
{"material": "amorphous Si₀.₇Ti₀.₃O₂ on 4H-SiC", "family": "amorphous insulators on GaN and silicon carbide", "design": {"channel": "4H-SiC", "host": "Si", "guest": "Ti", "share": 0.3, "nitrogen": 0}, "what": "one cell of amorphous Si₀.₇Ti₀.₃O₂", "formula": "Ti11O74Si26", "method": "Quenched from the melt with the learned potential PET-MAD, which also gave the vibrations, and relaxed with its cell in r²SCAN (our DFT code). The gap with vibrations is from one snapshot, so its difference from the gap at rest is noisy. A gap is at Γ. It passes over one filled level for every 20 anions, and up to as many empty ones that are spread over fewer than ten atoms. The optical permittivity is from r²SCAN in VASP.", "check_against_measurements": {"summary": "Barriers for holes were compared with 18 photoemission values from three groups, mostly of simple oxides on GaN. A change of insulator within one group's values was 0.63 eV off, against 1.03 eV for predicting no change, but among the metal oxides alone it was hardly better than predicting no change. Barriers for electrons failed the same check (1.6 eV off, no better than no change), and oxynitrides, the interface's own dipole and the other properties are unchecked.", "properties": {"barrier for holes": {"bar": "missed, with an error in a change of 0.63 eV, where 0.5 was allowed and predicting no change gives 1.03", "least_change_taken_as_resolved": "0.65 eV"}}, "failed": {"barrier for electrons": "an error in a change of 1.63 eV, against a bar of 0.50 and 1.60 for predicting no change"}}, "known_limit": "Against 12 measured cases on GaN and SiC, ten of this method's conduction edges were within about 0.8 eV, as often high as low. MgO's was about 3 eV too low, and that of an oxide of Al and Ti 1.5 eV too high. So a change in the barrier for electrons between insulators was no better than predicting none.", "caveats": ["By our own rule, a cell is partly crystallised if its cations' strongest Bragg peak is over half a perfect crystal's. Glassy ones have 0.15 to 0.4 of it, and some lie between.", "The hybrid's gaps of these glasses can miss those of real films by about 2 eV either way. Silica's is 9.9 eV against a measured 8.9 (Afanas'ev and Stesmans, 2000), and MgO's barriers on GaN are 2.3 eV for holes and 0.1 for electrons, against a measured 1.2 and 2.8 (Supardan and colleagues, 2019)."], "quench_ps": 13.8, "partly_crystallised": false, "density_g_cm3": 2.403, "optical_permittivity_zz": 2.515, "gap_ev": {"r2scan": 4.092, "hse06": 5.416, "dielectric_dependent_pbe0": 7.755, "dielectric_dependent_pbe0_with_vibrations": 7.017}, "cations": {"Si": {"anions_around": 4.0, "median_bond_angstrom": 1.62}, "Ti": {"anions_around": 4.364, "median_bond_angstrom": 1.821}}, "largest_force_left_ev_angstrom": 0.032, "structure_from_learned_potential": {"lattice_angstrom": [[11.904, 0.0, 0.0], [0.0, 11.904, 0.0], [0.0, 0.0, 11.904]], "sites_fractional": [["O", 0.6369, 0.9219, 0.647], ["Si", 0.8188, 0.7268, 0.4661], ["O", 0.9339, 0.0151, 0.341], ["O", 0.2295, 0.9326, 0.2226], ["Si", 0.9226, 0.5571, 0.0369], ["O", 0.9881, 0.3458, 0.8506], ["Si", 0.2244, 0.3839, 0.567], ["O", 0.0382, 0.4893, 0.0116], ["O", 0.6885, 0.0041, 0.4436], ["Si", 0.1551, 0.0904, 0.7508], ["O", 0.5384, 0.1185, 0.2192], ["O", 0.4492, 0.3139, 0.3092], ["O", 0.6699, 0.1328, 0.631], ["Ti", 0.9868, 0.5343, 0.5483], ["O", 0.6945, 0.6304, 0.7431], ["O", 0.9606, 0.2497, 0.2556], ["O", 0.0999, 0.7599, 0.7793], ["Ti", 0.5452, 0.7426, 0.3993], ["Si", 0.1666, 0.1536, 0.5021], ["O", 0.909, 0.5232, 0.6842], ["O", 0.1864, 0.0825, 0.6173], ["Si", 0.52, 0.9064, 0.7151], ["Si", 0.7194, 0.4432, 0.1319], ["O", 0.9574, 0.6795, 0.0821], ["Ti", 0.6329, 0.9998, 0.2978], ["O", 0.4368, 0.6537, 0.0959], ["O", 0.0353, 0.1938, 0.5049], ["O", 0.7317, 0.1502, 0.2748], ["Si", 0.0504, 0.8727, 0.8372], ["Si", 0.0746, 0.2428, 0.1797], ["O", 0.714, 0.3422, 0.0399], ["O", 0.455, 0.7402, 0.5219], ["O", 0.0735, 0.6568, 0.5841], ["O", 0.4169, 0.2697, 0.095], ["O", 0.926, 0.3972, 0.4944], ["Ti", 0.5939, 0.2642, 0.2918], ["O", 0.7237, 0.3913, 0.8097], ["Ti", 0.8696, 0.1519, 0.3304], ["O", 0.8544, 0.8126, 0.3659], ["Si", 0.7104, 0.012, 0.5776], ["O", 0.8888, 0.6124, 0.4573], ["Si", 0.2117, 0.0625, 0.2551], ["Si", 0.5473, 0.0486, 0.9294], ["O", 0.525, 0.7819, 0.7678], ["O", 0.8443, 0.9989, 0.6029], ["O", 0.2, 0.3636, 0.9161], ["O", 0.8465, 0.4928, 0.1315], ["Ti", 0.4587, 0.4282, 0.6783], ["Si", 0.5646, 0.6474, 0.0508], ["O", 0.3443, 0.4898, 0.204], ["O", 0.3253, 0.1245, 0.2138], ["O", 0.5905, 0.3664, 0.6255], ["O", 0.712, 0.9356, 0.1873], ["Si", 0.9562, 0.8828, 0.3117], ["O", 0.447, 0.0577, 0.024], ["O", 0.0311, 0.1447, 0.7654], ["O", 0.2432, 0.2653, 0.4986], ["O", 0.9275, 0.8951, 0.7778], ["O", 0.835, 0.1913, 0.8691], ["O", 0.5966, 0.1728, 0.9062], ["O", 0.3504, 0.4385, 0.5738], ["O", 0.5004, 0.9964, 0.8142], ["O", 0.8837, 0.2678, 0.6664], ["Si", 0.1192, 0.7655, 0.6435], ["O", 0.8186, 0.8411, 0.015], ["O", 0.1828, 0.3136, 0.224], ["Si", 0.3849, 0.6189, 0.2169], ["Si", 0.4322, 0.1385, 0.131], ["Si", 0.6983, 0.8764, 0.0644], ["O", 0.0433, 0.8743, 0.5986], ["O", 0.4155, 0.924, 0.6295], ["O", 0.5411, 0.8812, 0.3285], ["O", 0.1285, 0.4601, 0.5172], ["O", 0.0461, 0.2738, 0.0508], ["O", 0.6233, 0.7655, 0.0815], ["Si", 0.5679, 0.6551, 0.786], ["Ti", 0.2195, 0.8192, 0.3199], ["Si", 0.2589, 0.3069, 0.806], ["Ti", 0.7112, 0.2745, 0.905], ["O", 0.305, 0.869, 0.4344], ["O", 0.5627, 0.6274, 0.9182], ["O", 0.4856, 0.6365, 0.3083], ["O", 0.1089, 0.1104, 0.1823], ["O", 0.2521, 0.7783, 0.6237], ["O", 0.824, 0.2142, 0.4717], ["O", 0.8496, 0.5678, 0.9228], ["O", 0.4837, 0.5687, 0.7238], ["O", 0.6418, 0.9645, 0.9788], ["O", 0.3882, 0.3468, 0.7891], ["Si", 0.9311, 0.273, 0.5373], ["Si", 0.0701, 0.3695, 0.9576], ["Si", 0.9434, 0.8125, 0.0605], ["Ti", 0.684, 0.2646, 0.5633], ["O", 0.1912, 0.0826, 0.389], ["O", 0.9622, 0.8768, 0.1769], ["O", 0.6072, 0.2427, 0.439], ["O", 0.1887, 0.3471, 0.6957], ["O", 0.6324, 0.5441, 0.1066], ["O", 0.2468, 0.1703, 0.8133], ["Si", 0.9131, 0.8873, 0.6415], ["Si", 0.9358, 0.2354, 0.79], ["O", 0.2784, 0.6951, 0.2538], ["O", 0.6782, 0.3836, 0.2479], ["Si", 0.3552, 0.8282, 0.5538], ["O", 0.0727, 0.829, 0.3579], ["Ti", 0.3371, 0.3409, 0.2105], ["Ti", 0.7994, 0.527, 0.7849], ["O", 0.8405, 0.7843, 0.5892], ["O", 0.6847, 0.7078, 0.4462], ["O", 0.0336, 0.8573, 0.9699], ["O", 0.1439, 0.9702, 0.8119]]}, "structure_after_r2scan": {"lattice_angstrom": [[11.81, 0.179, 0.178], [0.179, 12.025, 0.097], [0.178, 0.097, 11.881]], "sites_fractional": [["O", 0.6329, 0.9179, 0.6406], ["Si", 0.8265, 0.7262, 0.4747], ["O", 0.9363, 0.0169, 0.336], ["O", 0.2251, 0.9295, 0.2241], ["Si", 0.915, 0.559, 0.0318], ["O", 0.9811, 0.3471, 0.8476], ["Si", 0.2291, 0.383, 0.5548], ["O", 0.0324, 0.4908, 0.0022], ["O", 0.697, 0.0105, 0.4418], ["Si", 0.1529, 0.0923, 0.7481], ["O", 0.5435, 0.1205, 0.2179], ["O", 0.4438, 0.3088, 0.3066], ["O", 0.6721, 0.1266, 0.6321], ["Ti", 0.9979, 0.5337, 0.5492], ["O", 0.6846, 0.6276, 0.7379], ["O", 0.9627, 0.251, 0.2569], ["O", 0.1173, 0.7627, 0.7929], ["Ti", 0.5571, 0.7395, 0.402], ["Si", 0.1625, 0.1528, 0.4985], ["O", 0.9005, 0.5172, 0.6792], ["O", 0.1849, 0.0821, 0.614], ["Si", 0.5156, 0.9058, 0.7143], ["Si", 0.7115, 0.4447, 0.1328], ["O", 0.9516, 0.6769, 0.0793], ["Ti", 0.6361, 0.0006, 0.2984], ["O", 0.4361, 0.6712, 0.1044], ["O", 0.0276, 0.1877, 0.5038], ["O", 0.7352, 0.1543, 0.2724], ["Si", 0.057, 0.8742, 0.8433], ["Si", 0.0773, 0.246, 0.176], ["O", 0.7011, 0.3422, 0.0459], ["O", 0.4645, 0.7437, 0.5242], ["O", 0.0785, 0.6397, 0.6196], ["O", 0.4147, 0.2687, 0.0948], ["O", 0.9422, 0.3987, 0.4975], ["Ti", 0.5937, 0.2633, 0.2923], ["O", 0.7171, 0.3951, 0.8153], ["Ti", 0.8707, 0.1545, 0.3312], ["O", 0.8508, 0.8226, 0.3798], ["Si", 0.7129, 0.0069, 0.5768], ["O", 0.913, 0.622, 0.4552], ["Si", 0.2124, 0.0597, 0.2533], ["Si", 0.5476, 0.0516, 0.9235], ["O", 0.5167, 0.7818, 0.7672], ["O", 0.8467, 0.987, 0.6036], ["O", 0.1946, 0.3636, 0.9052], ["O", 0.8396, 0.4907, 0.1264], ["Ti", 0.4579, 0.4291, 0.6738], ["Si", 0.5618, 0.6546, 0.0485], ["O", 0.3553, 0.4964, 0.2049], ["O", 0.3313, 0.1126, 0.2174], ["O", 0.5947, 0.3667, 0.6268], ["O", 0.7084, 0.9377, 0.1805], ["Si", 0.9552, 0.8833, 0.317], ["O", 0.4503, 0.0599, 0.0246], ["O", 0.0274, 0.1478, 0.7645], ["O", 0.2364, 0.2636, 0.4891], ["O", 0.9328, 0.889, 0.7836], ["O", 0.8303, 0.1955, 0.875], ["O", 0.5913, 0.1759, 0.8985], ["O", 0.3584, 0.4275, 0.5623], ["O", 0.5001, 0.9975, 0.8117], ["O", 0.8767, 0.2685, 0.6672], ["Si", 0.1273, 0.7533, 0.6565], ["O", 0.8245, 0.8468, 0.0132], ["O", 0.1838, 0.3167, 0.2164], ["Si", 0.39, 0.624, 0.2252], ["Si", 0.435, 0.1386, 0.1323], ["Si", 0.6992, 0.8797, 0.0575], ["O", 0.0488, 0.8579, 0.6039], ["O", 0.4082, 0.9233, 0.6326], ["O", 0.5524, 0.8811, 0.3373], ["O", 0.1436, 0.4708, 0.5009], ["O", 0.0438, 0.278, 0.0486], ["O", 0.627, 0.7685, 0.0695], ["Si", 0.5564, 0.6533, 0.7843], ["Ti", 0.2195, 0.8215, 0.3287], ["Si", 0.2549, 0.3067, 0.7948], ["Ti", 0.7025, 0.2783, 0.909], ["O", 0.3065, 0.8732, 0.4382], ["O", 0.5511, 0.6279, 0.918], ["O", 0.4927, 0.6391, 0.3125], ["O", 0.1159, 0.1151, 0.1764], ["O", 0.259, 0.7627, 0.6209], ["O", 0.8196, 0.2294, 0.4693], ["O", 0.8419, 0.5743, 0.9195], ["O", 0.4734, 0.5684, 0.7244], ["O", 0.6466, 0.9687, 0.9697], ["O", 0.3857, 0.3434, 0.7802], ["Si", 0.9281, 0.2761, 0.5382], ["Si", 0.0642, 0.3708, 0.951], ["Si", 0.9453, 0.8104, 0.0636], ["Ti", 0.6766, 0.2569, 0.5603], ["O", 0.1867, 0.0807, 0.3865], ["O", 0.9603, 0.8652, 0.1836], ["O", 0.5963, 0.2344, 0.4404], ["O", 0.1867, 0.3499, 0.6843], ["O", 0.6259, 0.5486, 0.1065], ["O", 0.2439, 0.1718, 0.8045], ["Si", 0.9169, 0.8766, 0.648], ["Si", 0.9294, 0.2386, 0.7906], ["O", 0.2789, 0.6938, 0.2703], ["O", 0.6718, 0.3873, 0.2529], ["Si", 0.3577, 0.8275, 0.5553], ["O", 0.0706, 0.8291, 0.3678], ["Ti", 0.3379, 0.349, 0.2076], ["Ti", 0.793, 0.5276, 0.7838], ["O", 0.8441, 0.7751, 0.6009], ["O", 0.6949, 0.6972, 0.4541], ["O", 0.0403, 0.8586, 0.9772], ["O", 0.1437, 0.9742, 0.8128]]}, "run_times": ["r²SCAN and HSE06 on the channel's crystal in our DFT code (8 atoms): 8 s on 16 vCPUs (Intel Xeon).", "melt, quench and vibrations of the glass with PET-MAD, 6 runs (111 atoms): 951 to 2,157 s each on 4 vCPUs (AMD EPYC, Intel Xeon).", "r²SCAN relaxation of the glass in our DFT code, 6 runs (111 atoms): 108 to 285 s each on 16 vCPUs (AMD EPYC).", "levels of the glass in our DFT code, once with HSE06 and twice with dielectric-dependent PBE0, 6 runs (111 atoms): 272 to 908 s each on 16 vCPUs (AMD EPYC, Intel Xeon).", "melt and quench of the insulator on the channel with PET-MAD, 10 runs (282 atoms): 1,135 to 5,177 s each on 16 vCPUs (AMD EPYC).", "r²SCAN relaxation of the stack in our DFT code, 10 runs (378 atoms): 194 to 346 s each on 16 vCPUs (AMD EPYC, Intel Xeon)."]}